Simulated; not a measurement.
{"formula": "FrTlSb", "space_group": "C2/m", "property": "relaxed structure and formation energy", "method": {"name": "r²SCAN+rVV10", "program": "dft", "known_error": "On compounds with a large volume per atom in our tests, it missed measured formation enthalpies by 0.06 eV per atom and volumes by 1.7% on average."}, "notes": ["The values with spin–orbit coupling rest on a further run, with no atom moved. All the others leave it out.", "The hull is built from a list of measured and predicted phases of these elements, in the same method. Most of those were relaxed by a learned potential and then loosely by DFT, which in a few left the potential's cell as it was.", "Our list of phases has no other structure of this formula, so none was compared.", "Nearly all the compounds of Fr from which the hull is built are copies of like elements' compounds, so a missing competing phase is likelier than usual.", "Francium has no stable isotope, so this crystal is radioactive."], "caution": "Some of these results are doubtful; see the notes after them.", "values": {"formation_energy_eV_per_atom": -0.348, "energy_above_hull_meV_per_atom": 25, "band_gap_eV": 0.39, "gap_is_direct": false, "least_direct_gap_eV": 0.55, "density_g_per_cm3": 7.01, "volume_Å3_per_atom": 43.34, "magnetic_order": "none", "formation_energy_with_spin_orbit_eV_per_atom": -0.352, "band_gap_with_spin_orbit_eV": 0.39, "least_direct_gap_with_spin_orbit_eV": 0.6, "dimensions_of_bonding": 3, "is_polar": false, "nearest_neighbours_Å": {"Sb–Sb": 2.87, "Tl–Sb": 3.13, "Fr–Tl": 3.83}, "neighbours": {"Fr": "4 Tl (2 at 3.83 and 2 at 3.94 Å), 4 Sb (2 at 4.07 and 2 at 4.14 Å) and 1 Fr at 4.39 Å [2 more Sb at 4.92 Å]", "Tl": "4 Sb (2 at 3.13 and 2 at 3.45 Å), 1 Tl at 3.46 Å and 4 Fr (2 at 3.83 and 2 at 3.94 Å)", "Sb": "1 Sb at 2.87 Å, 4 Tl (2 at 3.13 and 2 at 3.45 Å) and 4 Fr (2 at 4.07 and 2 at 4.14 Å) [2 more Fr at 4.92 Å]"}, "lowest_mixture_of_other_formulas": [{"formula": "FrSb", "space_group": "P2_1/c", "share_of_atoms": 0.667, "formation_energy_eV_per_atom": -0.56, "structure_is_by_analogy": true}, {"formula": "Tl", "share_of_atoms": 0.333}], "energy_above_that_mixture_meV_per_atom": 25}, "structure": {"cell": {"a": 9.012, "b": 13.801, "c": 4.82, "beta": 119.83}, "sites": [["Fr", "4g", 0, 0.159, 0], ["Tl", "4h", 0, 0.3747, 0.5], ["Sb", "4i", 0.3188, 0, 0.7851]], "relaxed_in": "r²SCAN+rVV10", "before_relaxation": {"source": "a guess, made by putting other elements into another crystal's structure, with its cell estimated from like compounds, by learned potentials and a fit to DFT's volumes", "space_group": "C2/m", "cell": {"a": 9.158, "b": 14.043, "c": 4.824, "beta": 120.25}, "sites": [["Fr", "4g", 0, 0.1559, 0], ["Tl", "4h", 0, 0.3772, 0.5], ["Sb", "4i", 0.3139, 0, 0.8075]]}}, "notes_on_the_results": {"notes": ["DFT reaches this structure both by itself and after a learned potential has taken the relaxation's first steps. No distortion of lower symmetry was looked for, except any that an order of spins or orbitals brings, so the crystal may be unstable against one.", "With a gap as narrow as this crystal's, r²SCAN+rVV10 can put the wrong valley lowest, as it does in Ge.", "The formation energy is relative to bcc Fr (a calculated form, as the solid has never been made), hcp Tl and rhombohedral Sb.", "The relaxed crystal is itself among the listed phases, one built by analogy with a form of CsTlSb.", "No moments survive from a start with parallel spins.", "The band gap is indirect, from the zone-boundary point k = (0, 0, 0.5) to a point near k = (0.46, 0, 0.05). The least direct gap lies at the zone-boundary point k = (0.5, 0.5, 0). Here k is in the reciprocal axes of the conventional cell.", "Spin–orbit coupling changes the gap by at most a third, and on average narrows the direct gaps by under a third of the least one, so the bands are taken not to be inverted by it.", "In r²SCAN+rVV10, a gap as narrow as this crystal's is often half the real one, or less."]}, "run_times": {"relaxation_and_ground_state": ["The learned potential PET-MAD, first guess at the structure, which DFT may not use (6 atoms): 14 s on 4 vCPUs (Intel Xeon).", "r²SCAN+rVV10 single point, 3 runs (6 atoms, 45 k-points): from 37 s to 77 s (spin-polarised) on 4 vCPUs (Intel Xeon), summing to 3.1 min.", "r²SCAN+rVV10 relaxation, 2 runs (6 atoms): 46 s (144 k-points, 4 steps) and 71 s (72 k-points, 11 steps) on 16 vCPUs.", "r²SCAN+rVV10 relaxation (6 atoms, 45 k-points, 4 steps): 2.1 min on 4 vCPUs (Intel Xeon).", "r²SCAN+rVV10 single point with band energies, 2 runs (6 atoms, 96 k-points): 18 s (bands at 168 k-points) and 20 s (bands at 68 k-points) on 16 vCPUs (Intel Xeon).", "r²SCAN+rVV10 single point with band energies, 2 runs (6 atoms, 96 k-points): 19 s (bands at 45 k-points) and 51 s (bands at 15 k-points) on 4 vCPUs.", "r²SCAN+rVV10+SOC single point with band energies, 2 runs (6 atoms, 45 k-points): 41 s (bands at 10 k-points) and 3.9 min (with a search for the band edges over many further k-points) on 16 vCPUs (Intel Xeon).", "Together these used 2.4 vCPU-hours."]}}